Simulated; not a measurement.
{"what": "Modifying a surface, as before an etch: NH₂ replaced by Cl, on GaN(0001), with NH₂ on three in four of the top Ga atoms and NH₃ on the rest", "coverage": "3 exchanges in the cell, which is 2.9 per nm², or 1/4 for each (1×1) cell of the unreconstructed face", "series": "The coverage changes, through 1, 3, 6 and 9 in the cell.", "method": "Plane-wave PAW DFT in our DFT code, with a smooth cutoff centred on 570 eV, a Γ-centred 2×2 mesh, a dipole correction, and Gaussian smearing of 0.02 eV, extrapolated to zero. Slabs and gases were relaxed in r²SCAN+rVV10. RPBE, rev-vdW-DF2 and HSE06 are single points on the r²SCAN+rVV10 structures and lattice, and of those only rev-vdW-DF2 has dispersion. The cell keeps the untreated lattice, so a modified layer can be strained. Energies have no zero-point, thermal or spin–orbit terms, and none is a barrier. Each slab's energy had a search for lower electronic states, spin-polarised ones included (a lighter one in HSE06). Each gas is the lowest of a few shapes, in each functional's own lowest spin, which needn't be the measured ground state.", "starting_surface": "Ga₄₈H₃₆N₆₀, over 104.9 Å². The slab was cut from the bulk crystal, with 4 bilayers, and H on three in four of the back's N atoms, which fills its bands. The lowest 2 bilayers and those H are held. The best arrangements from annealing with the learned potential PET-MAD-S were at most 0.01 eV lower in DFT. The slab is undoped, so the field of the crystal's spontaneous polarisation isn't screened by carriers.", "search": "Basin hopping with short anneals, on the learned potentials PET-MAD-XS and PET-MAD-S (1.6), which have no spin, tried 6,071 structures, with the added atoms on the surface, in its bonds and beneath it. The lowest structures on like materials, at a lower coverage (repeated at other sites) and with other added elements were also tried here, first on a learned potential. The surface's own atoms could move, but none was added or lost beyond the exchange, which fixes only the net composition. A structure didn't count if a molecule had come off (but for a hydride that hydrogen bonds hold), if two like added atoms had bonded, if one lay among the held atoms, or if it stood over 6 Å above the starting top. DFT calculated 16 of them and relaxed 12, with PET-MAD-S choosing the optimiser's steps. The lowest in this cell needn't be the real surface's form, nor one that it can reach.", "known_errors": "This surface's values haven't been checked against measurements. On elemental metals, r²SCAN+rVV10 overbound 14 measured adatoms by a mean 12% of their bonds (0.41 eV), and RPBE erred by 5%. Against nine measured enthalpies of reactions among main-group gases, the bare electronic energies were off by a mean 2% (0.16 eV) in r²SCAN+rVV10, 8% in RPBE, 5% in rev-vdW-DF2 and 2% in HSE06. Against four of tungsten's fluorides, which also lack spin–orbit coupling, r²SCAN+rVV10 overbound by a mean 7% (0.9 eV). Removal energies haven't been checked against measurements, and aren't etch rates. They can jump by several eV between coverages, with how well the hole heals. Of about 1,600 whose remaining atoms another calculation also reached, a fifth were over 10% lower with the rest in its lowest known form. RPBE's removal energies can be far below the others'. In one test each on Si, TiN and HfO₂, relaxing the slabs in RPBE at its own volume raised them by 1, 5 and 19% (up to 0.65 eV), which closed under a fifth of that difference. A second search, twice as hard and from another seed, ended over 0.05 eV a cell above or below the first in 3 of 78 plain overlayers, and in 33 of 76 rebuilt layers. Those 33 differed by a median 3% of the mean reaction energy (0.04 eV), and four by over 10%. On the same structures and one k-point, VASP differed from our DFT code by a mean 0.7% in both 173 reaction energies (0.01 eV) and 100 removal energies (0.03 eV).", "lowest_structure_in_r²SCAN+rVV10": "The added atoms lie on the surface, and break none of its back bonds.", "reaction_energies_eV (negative is downhill)": [{"reaction": "NH₂(surface) + HCl(g) → Cl(surface) + NH₃(g)", "mean_from_the_starting_surface": {"r²SCAN+rVV10": -1.16, "RPBE": -1.08, "rev-vdW-DF2": -1.11, "HSE06": -1.15}, "methods_on_its_sign": "they agree", "mean_from_1_to_3_in_the_cell": {"r²SCAN+rVV10": -1.07, "RPBE": -0.99, "rev-vdW-DF2": -1.02, "HSE06": -1.06}}, {"reaction": "NH₂(surface) + 1/2 Cl₂(g) → Cl(surface) + 1/2 N₂(g) + H₂(g)", "mean_from_the_starting_surface": {"r²SCAN+rVV10": -1.12, "RPBE": -1.18, "rev-vdW-DF2": -1.13, "HSE06": -1.01}, "methods_on_its_sign": "they agree"}], "taking_off_an_atom": {"about": "The energy to take one atom of the surface into the gas, alone or with ligands from within 5 Å. PET-MAD-S ranked up to 12 unlike atoms that have enough within that reach, mostly with only their own and the nearest others, and DFT relaxed what the easiest of those left behind. That had no further search, so each value is an upper bound on its reaction's energy in this cell. A lone atom was taken from a modified site. Bonds and moves are net changes, since a like atom can drop into the hole. Only these products were tried.", "from_this_surface": [{"leaves_as": "GaCl₃(g)", "its_unpaired_electrons_in_r²SCAN+rVV10": 0, "energy_eV": {"r²SCAN+rVV10": 7.74, "RPBE": 4.6, "rev-vdW-DF2": 7.05, "HSE06": 6.42}, "methods_on_the_sign": "they agree", "bonds_cut": {"Ga–N": 4, "Ga–Cl": 3}, "net_bonds_gained_by_the_rest": {"Ga–N": 1}, "its_ligands": "It had none of its 3 ligands, and took 3 from other atoms.", "atoms_tried": 2, "largest_move_of_the_rest_Å": 4.49}]}, "the_modified_layer": {"about": "All in r²SCAN+rVV10, as means over each group. For the surface's own atoms, two numbers are the values before and after the modification. Bonds are judged by distance. A back bond joins two of the starting surface's atoms, other than H and terminal groups, and counts as broken once it's 25% longer or another atom has gone into it. ICOHP (more negative for a stronger covalent bond, and not a bond energy) and the bond order ICOBI come from our DFT code's own, still provisional projection, and compare only between bonds of the same elements. Bader's charges are left out where their basins are in doubt. Löwdin's depend on the projection, and show only trends.", "added_atoms": [{"atoms": "3 Cl, bonded to 1 Ga", "height_over_those_Å": 2.25, "Bader_charge_e": -0.66, "Löwdin_charge_e": -0.32, "Cl–Ga": {"length_Å": 2.25, "ICOHP_eV": -5.75, "ICOBI": 0.7}}], "lowest_and_highest_added_atom_over_the_starting_top_Å": [-0.27, -0.25], "mean_distance_to_the_nearest_like_added_atom_Å": {"Cl": 3.25}, "the_surface's_atoms": [{"atoms": "3 Ga, bonded to 1 Cl of the added atoms", "rise_Å": -0.07, "Bader_charge_e": [1.68, 1.66], "change_of_Löwdin_charge_e": -0.06, "back_bonds_an_atom": {"before": 3.0, "kept": 3.0}, "kept_back_bonds": {"to": "N", "length_Å": [1.949, 1.928], "ICOHP_eV": [-5.64, -5.84], "ICOBI": [0.663, 0.693]}}], "broken_back_bonds_in_the_cell": 0}, "levels_eV": {"about": "The edges are the highest filled and lowest empty levels on the mesh, from the vacuum over the top face. The whole slab's are often states of its untreated back, so the upper half's take only levels with a third or more of their weight above about the starting slab's middle, and can jump by 1 eV or more as a level crosses that share. They are a thin slab's, which may be surface states, and aren't the bulk's ionisation energy or electron affinity.", "edges": {"r²SCAN+rVV10": {"before": {"whole_slab": [-5.29, -2.61], "upper_half": [-5.29, -1.78]}, "after": {"whole_slab": [-5.93, -3.33], "upper_half": [-5.93, -2.46]}}, "HSE06": {"before": {"whole_slab": [-5.84, -2.39], "upper_half": [-5.84, -1.61]}, "after": {"whole_slab": [-6.55, -3.12], "upper_half": [-6.55, -2.3]}}}, "rise_of_the_vacuum_level_over_the_held_atoms'_potential": {"r²SCAN+rVV10": 0.72, "RPBE": 0.7, "rev-vdW-DF2": 0.68, "HSE06": 0.74}}, "other_structures": {"others_that_r²SCAN+rVV10_relaxed_to_within_0.01_to_0.2_eV_a_cell": 6, "some_with_other_sites_or_bonds (which needn't be the next lowest)": [{"r²SCAN+rVV10_energy_above_this_one_eV_a_cell": 0.44, "added_atoms": "3 Cl bonded to 1 Ga. Broken bonds of the surface's own: 3."}]}, "structure": {"about": "Relaxed in r²SCAN+rVV10, in Cartesian Å, and without its 81 deepest atoms.", "cell": [[11.006, 0.0, 0.0], [-5.503, 9.531, 0.0], [0.0, 0.0, 31.0]], "added": ["Cl -3.67 6.42 13.58", "Cl -0.88 1.56 13.58", "Cl 7.30 3.17 13.56"], "others": ["H -1.66 7.82 13.78", "H 1.54 2.49 13.77", "H -1.57 4.35 13.75", "H 1.93 8.68 13.74", "H 3.93 5.35 13.74", "H 7.64 0.77 13.73", "H 5.42 4.71 13.73", "H -3.40 8.75 13.72", "H 1.16 0.53 13.71", "H 5.24 7.38 13.69", "H 4.42 8.83 13.68", "H 1.94 5.50 13.67", "H -0.18 8.50 13.66", "H 1.10 6.86 13.63", "H 2.71 3.61 13.63", "H 5.35 1.07 13.63", "H 4.53 2.55 13.63", "H -0.74 5.80 13.57", "H 0.11 4.32 13.56", "H 3.64 1.09 13.55", "H 3.55 7.37 13.51", "N 2.01 0.14 13.31", "N 4.50 4.63 13.31", "N 7.12 0.01 13.31", "N 1.77 3.36 13.31", "N -0.78 4.81 13.30", "N -0.78 7.76 13.30", "N 1.97 6.45 13.30", "N 4.45 7.88 13.29", "N 4.52 1.58 13.29", "Ga 1.85 0.02 11.43", "Ga 1.81 9.52 11.43", "Ga 4.57 4.76 11.42", "Ga 1.84 3.19 11.42", "Ga -0.90 7.94 11.42", "Ga 1.84 6.36 11.39", "Ga 7.33 3.17 11.33", "Ga -0.90 4.77 11.33", "Ga -0.91 1.58 11.32", "Ga 7.34 6.36 11.32", "Ga 4.57 1.59 11.32", "Ga 4.58 7.93 11.31", "N 0.92 1.59 10.74", "N -4.58 7.95 10.74", "N 6.41 4.77 10.74", "N -1.83 3.18 10.74", "N 9.16 0.00 10.74", "N -1.84 6.35 10.73", "N 0.92 7.94 10.73", "N 6.42 1.59 10.73", "N -1.83 9.52 10.72", "N 3.66 3.18 10.72", "N 3.67 6.34 10.72", "N 0.92 4.77 10.71"]}, "run_times": ["r²SCAN+rVV10 relaxation of the starting surface in our DFT code, with other functionals' single points (144 atoms): 469 s on 16 vCPUs (AMD EPYC).", "r²SCAN+rVV10 relaxations of a gas in our DFT code, with other functionals' single points, 6 runs (2 to 4 atoms): 29 to 291 s each on 8 vCPUs (AMD EPYC).", "r²SCAN+rVV10 relaxations with the treatment undone, in our DFT code (144 atoms): 908 s on 16 vCPUs (Intel Xeon).", "HSE06 single points in our DFT code, from r²SCAN+rVV10's states, 2 runs (138 to 144 atoms): 39 to 65 s each on one H100.", "basin hopping on the learned potentials PET-MAD-XS and PET-MAD-S (1.6), 2 runs (138 atoms): 1,503 to 2,042 s each on 16 vCPUs (AMD EPYC, Intel Xeon).", "r²SCAN+rVV10 relaxations of a coverage's candidates in our DFT code, with other functionals' single points (138 atoms): 1,865 s on 16 vCPUs (AMD EPYC).", "relaxations with a learned potential, and not DFT, 5 runs (138 atoms): 1 to 2 s each on one shared H100.", "r²SCAN+rVV10 relaxations of the surfaces that products leave behind, in our DFT code, with other functionals' single points (134 atoms): 1,593 s on 16 vCPUs (Intel Xeon)."]}